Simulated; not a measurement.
{"formula": "SrZnSnF6", "space_group": "P312", "property": "Pockels effect", "method": {"name": "r²SCAN perturbation theory for χ⁽²⁾, the Raman tensors, the Born charges and the vibrations at Γ, in a clamped cell at 0 K and at low optical frequency", "program": "The DFT code, with our own scripts for combining those by Veithen, Gonze and Ghosez's formula", "known_error": "In our tests of χ⁽²⁾, from which the electrons' part follows, on 17 crystals with gaps over 1.5 eV in r²SCAN, a main entry was typically 15% from the one measured with infrared light and at worst 3 times it, in NaNO₂, and small entries were far rougher."}, "notes": ["The electrons' response keeps r²SCAN's own gap, which is about 3.8 eV on its k-mesh, though a mesh can miss the band edges. The electrons' part of r doesn't rest on the vibrations, and is given for its own best directions.", "The values leave out spin–orbit coupling.", "The remaining notes are on the crystal's structure and ground state.", "The gap of a halide in r²SCAN is typically 25 to 35% too narrow, by our tests."], "structure": {"cell": {"a": 5.808, "c": 4.974}, "sites": [["Sr", "1a", 0, 0, 0], ["Zn", "1c", "1/3", "2/3", 0], ["Sn", "1f", "2/3", "1/3", 0.5], ["F", "6l", 0.0329, 0.3791, 0.2282]], "relaxed_in": "r²SCAN", "starting_structure": "a calculated one from the Alexandria database"}, "values": {"largest_r_pm_per_V": null, "largest_n3r_pm_per_V": null, "largest_n3r_over_the_permittivity_along_the_field_pm_per_V": null, "largest_electrons_part_pm_per_V": 0.32, "refractive_indices_for_light_polarised": {"across c": 1.642, "along c": 1.629}}, "ground_state": {"method": "r²SCAN", "program": "dft", "energy_above_hull_meV_per_atom": 151, "magnetic_order": "none"}, "notes_on_the_results": {"notes": ["No r is given. A vibration at Γ is imaginary, at 79i cm⁻¹, so in r²SCAN the crystal would distort, unless zero-point motion or heat holds it. The ions' response is given only at a minimum. That vibration's kinetic energy is 70% F and 22% Sr. Moving the atoms along the vibration at 79i cm⁻¹ would lower the space group to P3."]}, "run_times": {"this_property": ["r²SCAN DFPT Raman tensors and χ⁽²⁾ with their ground state (9 atoms, 36 k-points, 80-point k-mesh for the density and further k-points of its own for the field's response): 41 s on 16 vCPUs (Intel Xeon).", "r²SCAN DFPT Γ-point phonons, permittivity and Born charges with their ground state (9 atoms, 80 k-points, further k-points of its own for the field's response): 13 s on 16 vCPUs (Intel Xeon).", "Together these used 14 vCPU-minutes."]}}